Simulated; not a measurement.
{"formula": "Na5PuO4", "space_group": "C2/m", "property": "effective masses", "method": {"name": "r²SCAN without spin–orbit coupling or phonons, as the bare bands' conductivity masses, averaged over each edge's carriers at 300 K", "program": "The DFT code and BoltzTraP2 26.3.1", "known_error": "We have no test on magnets or on f bands, whose masses depend strongly on the functional."}, "notes": ["A carrier's mass is the harmonic mean over directions.", "The distance to the next band is the least at one k-point, among the states within 0.1 eV of the edge.", "The masses are averaged over magnetic domains.", "The moments are held in their order, which a real crystal may have lost at 300 K. Another order, even of nearly the same energy, can halve or double a heavy mass.", "In reality an actinide's 5f bands are much changed by spin–orbit coupling and by correlation, which are left out, so the figures for any edge that is made of them are only a rough guide.", "The remaining notes are on the crystal's structure and ground state.", "A partly filled 5f shell has several states in r²SCAN, and a calculation can end in one that is up to 0.1 eV per atom above the lowest, with another gap and another ranking of the magnetic orders.", "r²SCAN puts the filled 5f levels of plutonium too high and the empty ones too low, so the real gap may be much wider than r²SCAN's, as it was by 1.5 to 2 eV in our tests of three dioxides.", "r²SCAN can choose the wrong magnetic order, or give one to a crystal that really has none."], "caution": "The crystal's structure or ground state is in some doubt; see the notes after the results.", "values": {"electron_mass_mₑ": 0.65, "electron_masses_by_direction_mₑ": {"along b": 0.31, "at 8° from the normal to the ab plane": 1.2, "at 8° from a": 1.7}, "electron_density_of_states_mass_mₑ": 0.81, "effective_density_of_conduction_states_at_300_K_per_cm3": 1.8e+19, "distance_to_the_next_conduction_band_of_its_spin_eV": 0.58, "hole_mass_mₑ": 1.5, "hole_masses_by_direction_mₑ": {"along b": 0.91, "at 8° from c": 1.4, "at 8° from the normal to the bc plane": 5.2}, "hole_density_of_states_mass_mₑ": 1.7, "effective_density_of_valence_states_at_300_K_per_cm3": 5.6e+19, "distance_to_the_next_valence_band_of_its_spin_eV": 0.23}, "structure": {"cell": {"a": 14.344, "b": 3.49, "c": 6.797, "beta": 99.65}, "sites": [["Na", "2a", 0, 0, 0], ["Na", "4i", 0.3226, 0, 0.6368], ["Na", "4i", 0.3404, 0, 0.2048], ["Pu", "2c", 0, 0, 0.5], ["O", "4i", 0.1523, 0, 0.572], ["O", "4i", 0.4942, 0, 0.7247]], "relaxed_in": "r²SCAN", "starting_structure": "a calculated one from the Alexandria database"}, "ground_state": {"method": "r²SCAN", "program": "dft", "energy_above_hull_meV_per_atom": 20, "magnetic_order": "antiferromagnetic"}, "notes_on_the_results": {"notes": ["The magnetic cell is twice as large as the crystal's primitive cell. That folds the bands, so the next band can be the same one, brought from another wavevector.", "The remaining notes are on the crystal's structure and ground state.", "The ground state's moments on plutonium are the spins alone, without the orbital moments that spin–orbit coupling brings. The real moments on plutonium, and their order, may be quite different, or they may vanish."]}, "run_times": {"this_property": ["r²SCAN single point with band energies, 5 runs (20 atoms, 120 k-points, spin-polarised): from 52 s to 2.6 min (both of those: bands at 320 k-points) on 16 vCPUs, summing to 8.2 min.", "BoltzTraP2, band interpolation and Boltzmann transport (20 atoms, 6 bands, 611 irreducible k-points): 7 s on 4 vCPUs (Intel Xeon).", "Together these used 2.2 vCPU-hours."]}}